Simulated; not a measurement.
{"series": "Capture at the levels of Al_Si–Si_C in 4H-SiC", "what_changes": "the charge", "about": "These values are gathered from the members' own records, and the series may have further members that aren't given here. A pair of members is compared in the methods that have both. The methods disagree on it if two put it in opposite orders, each by more than any stated margin, and it's otherwise too close to tell if one is within that margin. Signs are counted likewise. A percentage is null where the mean size is within the margin. Agreement between methods doesn't show that they're right.", "quantities": [{"quantity": "the level above the valence band, in eV", "methods_and_checks": ["DFT, in supercells of 120 to 224 sites, with the screened hybrid HSE06, r²SCAN with 1/ε∞ of exact exchange (DD-r²SCAN), the middle-range hybrid HISS and plain r²SCAN. Each has its own band edges and its own curves, along the line between the two charges' minima. A small v is a vacancy. HSE06's levels passed their lab check, missing 55 measured ones, mostly in Si, Ge and GaN, by 0.13 eV on average (10% of the gap), while HISS's and r²SCAN's failed it. HSE06's differences within a host missed by 0.14 eV, nearly their own mean size, its only three in oxides were about 0.4 eV too shallow, and no gate oxide or silicon nitride was checked."], "members": [{"member": "(+1/0)", "note": "It lies on the quasi-cubic site of C and the quasi-cubic site of Si.", "HSE06": 0.72, "DD-r²SCAN": 0.79, "HISS": 0.87, "r²SCAN": 0.38}, {"member": "(0/-1)", "note": "It lies on the quasi-cubic site of C and the quasi-cubic site of Si. Its own record has further notes.", "HSE06": 1.44, "DD-r²SCAN": 1.6, "HISS": 1.72, "r²SCAN": 1.11}], "agreement": {"margin": 0.03, "all methods": {"on_each_member's_sign": {"agree": 2, "disagree": 0}, "on_each_pair's_order": {"disagree": 0}}, "DD-r²SCAN against HSE06": {"on_each_member's_sign": {"agree": 2, "disagree": 0}, "on_each_pair's_order": {"disagree": 0}, "mean_difference": 0.115, "mean_absolute_difference_as_percent_of_the_mean_size": 10.6, "mean_absolute_difference_in_changes_between_members_as_percent_of_their_mean_size": 12.5}, "HISS against HSE06": {"on_each_member's_sign": {"agree": 2, "disagree": 0}, "on_each_pair's_order": {"disagree": 0}, "mean_difference": 0.215, "mean_absolute_difference_as_percent_of_the_mean_size": 19.9, "mean_absolute_difference_in_changes_between_members_as_percent_of_their_mean_size": 18.1}, "r²SCAN against HSE06": {"on_each_member's_sign": {"agree": 2, "disagree": 0}, "on_each_pair's_order": {"disagree": 0}, "mean_difference": -0.335, "mean_absolute_difference_as_percent_of_the_mean_size": 31.0, "mean_absolute_difference_in_changes_between_members_as_percent_of_their_mean_size": 1.4}}}, {"quantity": "the mean of the two charges' relaxation energies, in eV", "methods_and_checks": ["DFT, in supercells of 120 to 224 sites, with the screened hybrid HSE06, r²SCAN with 1/ε∞ of exact exchange (DD-r²SCAN), the middle-range hybrid HISS and plain r²SCAN. Each has its own band edges and its own curves, along the line between the two charges' minima. A small v is a vacancy. These missed their lab check: 20 in HSE06, mostly in GaN, were too large by 0.17 eV on average (53% of their mean), as an offset and not a factor, though changes within a host were good to 28%."], "members": [{"member": "(+1/0)", "note": "It lies on the quasi-cubic site of C and the quasi-cubic site of Si.", "HSE06": 0.48, "HISS": 0.54, "r²SCAN": 0.4}, {"member": "(0/-1)", "note": "It lies on the quasi-cubic site of C and the quasi-cubic site of Si. Its own record has further notes.", "HSE06": 0.42, "DD-r²SCAN": 0.44, "HISS": 0.48, "r²SCAN": 0.39}]}, {"quantity": "the classical barrier to capturing a hole, in eV, where the level is in the gap and the curves give one under 2.5", "methods_and_checks": ["DFT, in supercells of 120 to 224 sites, with the screened hybrid HSE06, r²SCAN with 1/ε∞ of exact exchange (DD-r²SCAN), the middle-range hybrid HISS and plain r²SCAN. Each has its own band edges and its own curves, along the line between the two charges' minima. A small v is a vacancy. These missed their lab check: half of 16 in HSE06 were 0.12 to 2.3 eV where the measured activation energy is under 0.09, so a high one doesn't show that the real capture is slow."], "members": [{"member": "(+1/0)", "note": "It lies on the quasi-cubic site of C and the quasi-cubic site of Si.", "HSE06": 0.05, "DD-r²SCAN": 0.09, "HISS": 0.08, "r²SCAN": 0.0}, {"member": "(0/-1)", "note": "It lies on the quasi-cubic site of C and the quasi-cubic site of Si. Its own record has further notes. DD-r²SCAN's, HISS's and r²SCAN's rest on an extended curve."}]}]}